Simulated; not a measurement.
{"material": "amorphous Sb₁₈S₈₂", "family": "chalcogenide glasses", "design": {"Ge": 0, "As": 0, "Sb": 18, "Si": 0, "Ga": 0, "chalcogens": {"S": 100}}, "nominal_atomic_percent": {"Sb": 18, "S": 82.0}, "method": "Two learned potentials were used, both NEPs fitted to r²SCAN-D3. The second is the first, fitted further with 1,739 structures of Sb with S, Se or Te. The first cooled 16 melts of about 400 atoms from 1400 K at 0.5 K/ps in LAMMPS. The second cooled 16 melts of about 400 atoms from 1400 K at 0.5 K/ps in LAMMPS. The melts were cooled under 0.1 GPa, which was then released. The density and the number density are the first potential's, at 300 K, over the 16 of its glasses that stayed amorphous. The neighbours are the second's, at 300 K, over the 16 of its own that stayed amorphous, and its density is given apart, as that hasn't been compared with measurements. The mean coordination counts an atom's neighbours, which lie within 1.18 times the sum of the covalent radii. The neighbours are counted in the same way. The rest are means over small cells of about 78 atoms, which the second potential quenched faster, at its own density. r²SCAN-D3 in the DFT code relaxed the atoms without spin, with the volume held, and HSE06 was run on the result. A gap lies between a cell's highest filled and lowest empty levels at Γ. The gap without tail states leaves about four orbitals per hundred atoms out of each band. The formation energy is from the elements' crystals, with no correction. The quench is many orders of magnitude faster than any real melt's, and the glass has no hydrogen or pores, so a deposited film may be denser or lighter. This composition may crystallise or unmix when it is really melted. The potentials' structures are approximate, which can leave the gaps a little too narrow, and the second's haven't been compared with measurements. No glass with Sb and without Ge was compared with measurements. In such selenides the first potential has given Sb four Se at 2.72 Å, where measured Ge–Ga–Sb–Se glasses have three at 2.58 Å, so its network, and with it the density, may be an artefact.", "check_against_measurements": {"summary": "This method's density was compared with 44 bulk chalcogenide glasses. It was 5% low on average and 12% low at worst, and a change between any two was off by 4.4% (root mean square). Between like glasses of one series it did no better than keeping the volume of an atom constant. The error follows the composition, for a reason that is unchecked. Ge–As–Se glasses with at most 25% Ge and at least 60% Se were 6 to 10% too light and GeS₂ 12%, while selenides with 33 to 40% Ge were within 2%, glasses with Ga within about 3%, and tellurides 0 to 5% too light. The number density is the same quantity over the known mean mass, so it has the same errors. No deposited film was compared, and nor was any gap, formation energy or coordination number.", "properties": {"density": {"bar": "met", "least_change_taken_as_resolved": "13%"}, "number density": {"bar": "met", "least_change_taken_as_resolved": "13%"}}}, "density_g_per_cm3": {"mean": 2.968, "standard_error": 0.008}, "atoms_per_nm3": {"mean": 37.08, "standard_error": 0.094}, "mean_coordination": {"mean": 2.193, "standard_error": 0.002}, "formation_energy_ev_per_atom": {"mean": -0.035, "standard_error": 0.004}, "r2scan_gap_ev": null, "r2scan_gap_without_tail_states_ev": {"mean": 2.083, "standard_error": 0.061}, "hse06_gap_ev": null, "hse06_gap_without_tail_states_ev": {"mean": 2.712, "standard_error": 0.067}, "each_glass_density_g_per_cm3": [2.936, 2.967, 2.975, 2.941, 2.894, 2.978, 2.946, 3.0, 2.969, 3.023, 2.98, 3.001, 2.97, 2.954, 2.981, 2.975], "neighbours": {"Sb": {"S": {"number": 3.092, "distance_angstrom": 2.509}}, "S": {"Sb": {"number": 0.679, "distance_angstrom": 2.509}, "S": {"number": 1.317, "distance_angstrom": 2.055}}}, "small_cells": {"asked": 6, "relaxed": 6, "with_hse06": 6, "whose_relaxation_ended_early": 0, "with_crystalline_order": 0}, "second_potentials_density_g_per_cm3": {"mean": 2.831, "standard_error": 0.004}, "notes_on_the_results": {"why_null": "Values of r2scan_gap_ev and hse06_gap_ev that aren't known to be sound are left out."}, "run_times": ["the first learned potential's quench at 0.5 K/ps in LAMMPS, 4 melts to a run, 4 runs (400 atoms): 4,861 to 4,942 s each on 4 vCPUs (AMD EPYC).", "the second learned potential's quench at 0.5 K/ps in LAMMPS, 16 melts to a run: 6,296 s on 16 vCPUs (AMD EPYC).", "the second learned potential's quench of small cells in LAMMPS, 6 cells to a run: 157 s on 8 vCPUs (AMD EPYC).", "r²SCAN-D3 relaxation of the atoms in the DFT code, 6 cells to a run: 279 s on 16 vCPUs (AMD EPYC).", "HSE06 single point, 6 cells to a run: 137 s on 16 vCPUs (Intel Xeon).", "r²SCAN-D3 single point, 6 cells to a run: 57 s on 16 vCPUs (AMD EPYC)."]}